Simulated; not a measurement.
{"formula": "CsLi2TlCl6", "space_group": "Cm", "property": "relaxed structure and formation energy", "method": {"name": "r²SCAN+rVV10", "program": "dft"}, "notes": ["A learned potential took the relaxation's first steps, and DFT finished it. No distortion of lower symmetry was looked for, except any that an order of spins or orbitals brings, so the crystal may be unstable against one.", "The values with spin–orbit coupling rest on a further run, with no atom moved. All the others leave it out.", "The hull is built from a list of measured and predicted phases of these elements, in the same method. Most of those were relaxed by a learned potential and then loosely by DFT, which in a few left the potential's cell as it was.", "Without spin–orbit coupling, which lowers free atoms of Tl, Pb, Bi and Po, the cohesive energy is too high.", "A label such as Li1 counts that element's sites, in the structure's order.", "The formation energy is relative to bcc Cs, bcc Li, hcp Tl and Cl₂ molecules.", "Our list of phases has no other structure of this formula, so none was compared.", "The gap of a halide in r²SCAN+rVV10 is typically 25 to 35% too narrow, by our tests."], "structure": {"cell": {"a": 11.951, "b": 7.282, "c": 8.733, "beta": 132.17}, "sites": [["Cs", "2a", 0, 0, 0], ["Li", "2a", 0.2795, 0, 0.6688], ["Li", "2a", 0.5136, 0, 0.2967], ["Tl", "2a", 0.8178, 0, 0.3422], ["Cl", "2a", 0.0876, 0, 0.6811], ["Cl", "2a", 0.5078, 0, 0.014], ["Cl", "4b", 0.2327, 0.2692, 0.4865], ["Cl", "4b", 0.3249, 0.2439, 0.154]], "relaxed_in": "r²SCAN+rVV10", "before_relaxation": {"source": "a calculated one from the Alexandria database", "space_group": "Cm", "cell": {"a": 12.246, "b": 7.4, "c": 9.007, "beta": 132.51}, "sites": [["Cs", "2a", 0, 0, 0], ["Li", "2a", 0.2791, 0, 0.6692], ["Li", "2a", 0.5134, 0, 0.2931], ["Tl", "2a", 0.8175, 0, 0.3453], ["Cl", "2a", 0.0871, 0, 0.6794], ["Cl", "2a", 0.5054, 0, 0.0159], ["Cl", "4b", 0.2316, 0.2709, 0.4859], ["Cl", "4b", 0.3262, 0.2447, 0.1623]]}}, "values": {"formation_energy_eV_per_atom": -1.689, "energy_above_hull_meV_per_atom": 55, "cohesive_energy_eV_per_atom": 3.11, "band_gap_eV": 2.47, "gap_is_direct": false, "least_direct_gap_eV": 2.59, "density_g_per_cm3": 3.32, "volume_Å3_per_atom": 28.17, "magnetic_order": "none", "formation_energy_with_spin_orbit_eV_per_atom": -1.681, "band_gap_with_spin_orbit_eV": 2.48, "least_direct_gap_with_spin_orbit_eV": 2.6, "dimensions_of_bonding": 3, "is_polar": true, "nearest_neighbours_Å": {"Li–Cl": 2.34, "Tl–Cl": 2.52, "Cs–Cl": 3.57}, "neighbours": {"Cs": "11 Cl at 3.57 to 3.73 Å", "Li1": "4 Cl (3 at 2.34 and 1 at 2.37 Å) [LiCl₄ tetrahedron, angles 104 to 115°]", "Li2": "5 Cl (1 at 2.42, 2 at 2.45 and 2 at 2.57 Å) [LiCl₅ square pyramid]", "Tl": "6 Cl (3 at 2.52, 2 at 2.68 and 1 at 2.77 Å) [TlCl₆ octahedron, uneven bonds, angles 78 to 101°]", "Cl1": "1 Li at 2.37 Å, 1 Tl at 2.52 Å and 1 Cs at 3.57 Å", "Cl2 and Cl3": "2 Li at 2.34 to 2.57 Å, 1 Tl at 2.68 to 2.77 Å and 2 Cs at 3.64 to 3.73 Å", "Cl4": "1 Li at 2.45 Å, 1 Tl at 2.52 Å and 2 Cs at 3.61 and 3.67 Å"}, "shortest_distances_of_other_pairs_Å": {"Li–Tl": 3.38}, "lowest_mixture_of_other_formulas": [{"formula": "Cs3Tl2Cl9", "space_group": "R-3c", "share_of_atoms": 0.467, "formation_energy_eV_per_atom": -1.647, "structure_is_from": "the Materials Project"}, {"formula": "LiCl", "space_group": "Fm-3m", "share_of_atoms": 0.4, "formation_energy_eV_per_atom": -2.126, "structure_is_from": "the Materials Project"}, {"formula": "TlCl3", "space_group": "C2/m", "share_of_atoms": 0.133, "formation_energy_eV_per_atom": -0.939, "structure_is_from": "the Materials Project"}], "energy_above_that_mixture_meV_per_atom": 55}, "notes_on_the_results": {"notes": ["Through its 4 Cl, Li1 shares corners with 3 Li (Li–Cl–Li 122 to 131°) and 4 Tl. Through its 5 Cl, Li2 shares a face with 1 Tl, and corners with 3 Li (Li–Cl–Li 122 to 131°) and 2 Tl. Through its 6 Cl, Tl shares a face with 1 Li, and corners with 6 Li. That count leaves out Cs.", "No moments survive from a start with parallel spins.", "The band gap is indirect, from the zone-boundary point k = (1, 0, −0.5) to Γ. The least direct gap lies at Γ. Here k is in the reciprocal axes of the conventional cell."], "on_the_method": {"known_error": "On compounds with a large volume per atom in our tests, it missed measured formation enthalpies by 0.06 eV per atom and volumes by 1.7% on average. Its competing phases and elements may have used any of our builds. Put on one zero, their energies agreed within 0.13 meV per atom in nine of ten, but about one magnetic run in fifty ended in another state."}}, "run_times": {"relaxation_and_ground_state": ["The learned potential PET-MAD, first guess at the structure, which DFT may not use (10 atoms): 12 s on 4 vCPUs (Intel Xeon).", "r²SCAN+rVV10 single point, 2 runs (10 atoms): 12 s (24 k-points) and 16 s (32 k-points, spin-polarised) on 4 vCPUs (Intel Xeon).", "r²SCAN+rVV10 single point (10 atoms, 150 k-points): 9 s on 16 vCPUs (Intel Xeon).", "r²SCAN+rVV10 relaxation (10 atoms, 32 k-points, 6 steps): 8 s on 16 vCPUs (Intel Xeon).", "r²SCAN+rVV10 single point with band energies (10 atoms, 32 k-points, bands at 75 k-points): 9 s on 16 vCPUs (Intel Xeon).", "r²SCAN+rVV10 single point with band energies (10 atoms, 32 k-points, bands at 10 k-points): 24 s on 4 vCPUs (Intel Xeon).", "r²SCAN+rVV10+SOC single point with band energies (10 atoms, 24 k-points, bands at 9 k-points): 13 s on 16 vCPUs (Intel Xeon).", "Together these used 15 vCPU-minutes."]}}